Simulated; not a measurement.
{"formula": "In3Te4", "space_group": "P-43m", "property": "electric field gradients and quadrupole couplings", "method": {"name": "r²SCAN+rVV10", "program": "dft", "known_error": "In our tests on 74 crystals, 83 quadrupole couplings of various elements lay typically 10% from the measured ones, and within 25% four times in five, though small ones can be far off."}, "notes": ["The gradients are for atoms at rest. Vzz is the tensor's principal value of largest size. A coupling is the size of eQVzz/h, for the isotope's tabulated quadrupole moment Q (Stone, IAEA, INDC(NDS)-0833, 2021).", "Spin–orbit coupling is left out, which can move the gradients at and beside In and Te. In our tests it moved some heavy elements' by next to nothing, and Bi's in Bi₂Se₃ by over half."], "caution": "Some of these results are doubtful; see the notes after them.", "values": {"sites": {"In": {"Vzz_1e21_V_per_m2": 2.42, "asymmetry": 0.0, "Vzz_axis": "along ⟨100⟩", "isotope": "115In", "quadrupole_coupling_size_MHz": 45.2, "highest_NQR_line_MHz": 7.53}, "Te": {"Vzz_1e21_V_per_m2": -21.1, "asymmetry": 0.0}}}, "structure": {"cell": {"a": 6.364}, "sites": [["In", "3c", 0, 0.5, 0.5], ["Te", "4e", 0.2246, 0.2246, 0.2246]], "relaxed_in": "r²SCAN+rVV10", "starting_structure": "a calculated one from the Alexandria database"}, "ground_state": {"method": "r²SCAN+rVV10", "program": "dft", "energy_above_hull_meV_per_atom": 90, "magnetic_order": "none"}, "notes_on_the_results": {"notes": ["Among the atoms of In, Vzz lies along 3 different directions.", "By Löwdin's projections, In's p orbital along the axis of Vzz holds 0.54 electrons, and the two across it 0.57 each on average. These counts move charge from anions to cations, so they compare only between sites with like neighbours, and to about 0.03 electron. In our tests an imbalance of under 0.2 electron followed the gradient poorly.", "At Te, a coarser mesh of k-points may change the gradient by up to a quarter, or by 0.04 × 10²¹ V/m² where it is small.", "The remaining notes are on the crystal's structure and ground state.", "Another structure of this formula, one from the Materials Project in space group R-3m, lies 67 meV per atom below the crystal."]}, "run_times": {"this_property": ["r²SCAN+rVV10 single point with electric field gradients (7 atoms, 1,458 k-points): 11 s on 16 vCPUs (AMD EPYC).", "r²SCAN+rVV10 single point with electric field gradients (7 atoms, 686 k-points): 20 s on 4 vCPUs (AMD EPYC).", "r²SCAN+rVV10 single point (7 atoms, 500 k-points): 32 s on 4 vCPUs (AMD EPYC).", "Together these used 6.4 vCPU-minutes."]}}